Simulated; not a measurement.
{"formula": "BaCa4Mg5", "space_group": "P4/mmm", "property": "orbital make-up of the electronic states", "method": {"name": "r²SCAN, with Löwdin's projections of the states", "program": "our DFT code", "known_error": "In our tests on 61 crystals, our DFT code and VASP agreed within 0.05 eV on a centre and 1 point on a share nine times in ten, but another choice of orbitals often changes a share by 10 to 60% of itself, and typically moves a centre by 0.1 eV, or by 0.3 for an early metal's d and 0.7 for a metal's p."}, "notes": ["Our DFT code projects the states on free atoms' orbitals, made orthogonal by Löwdin's method, and our own script averages over energy, so counts and shares are approximate.", "A shell's centre is the mean energy of the middle 80% of its filled states, over all its element's atoms, and its marks are the means around their 10% and 90% points. Its count includes its share of the bonds, so a formally empty shell has one too.", "Energies are from the Fermi level, and states are counted down to −17 eV. A shell may have gaps between its marks, so its centre is a mean and needn't be a level. Weight in a distant band can pull a mark far out, and the centre too.", "Densities of states are of both spins, and are converged to about 5%, except beside narrow peaks and in dips. Those at the Fermi level are averaged over about 0.1 eV, so beside a steep edge they take in its tail.", "The empty d shells of Ba and Ca are projected on for the shares, and not for the counts.", "The d shells of Ba and Ca are wide enough to take in part of the neighbours' states, so their weight at the Fermi level can be too high.", "These states are calculated without spin–orbit coupling, which would split Ba 5p."], "caution": "Some of these results are doubtful; see the notes after them.", "structure": {"cell": {"a": 4.034, "c": 20.424}, "sites": [["Ba", "1a", 0, 0, 0], ["Ca", "2g", 0, 0, 0.2133], ["Ca", "2g", 0, 0, 0.4048], ["Mg", "1d", 0.5, 0.5, 0.5], ["Mg", "2h", 0.5, 0.5, 0.1212], ["Mg", "2h", 0.5, 0.5, 0.3088]], "relaxed_in": "r²SCAN", "starting_structure": "a calculated one from the Alexandria database"}, "values": {"filled_shells": {"Ba 5p": {"electrons_per_atom": 6.0, "centre_eV": -14.15, "lower_mark_eV": -14.5, "upper_mark_eV": -13.9}}, "states_at_the_fermi_level_per_eV_per_atom": 0.77, "mean_states_per_eV_per_atom_in_ranges_from_the_fermi_level": {"−1.5 to 0 eV": 0.62, "−0.3 to 0 eV": 0.89, "0 to 0.3 eV": 0.81, "0 to 1.5 eV": 0.68}, "shares_at_the_fermi_level_percent": {"Ca 3d": 42, "Ba 5d": 15, "the rest": 43}, "states_at_the_fermi_level_per_eV_per_atom_of_its_element": {"Ba 5d": 1.16, "Ca 3d": 0.81}}, "ground_state": {"method": "r²SCAN", "program": "our DFT code", "energy_above_hull_meV_per_atom": 30, "magnetic_order": "none"}, "notes_on_the_results": {"notes": ["Within 1.5 eV of the Fermi level the density of states, per eV and atom and averaged over about 0.1 eV, is highest (0.97) at −0.25 eV. Within 1.5 eV of the Fermi level it is lowest (0.37) at the lower end of that range.", "The rest of the states lies in shells that aren't named, such as most elements' outer s, or in no orbital, as between the atoms. At the Fermi level it is so large that the named shells are a poor description. Most metals' empty p shells aren't projected on, so their neighbours' counts and shares take in part of that weight."]}, "run_times": {"this_property": ["Our DFT code, r²SCAN single point with density of states, 2 runs (10 atoms, 243 k-points, 1,024-point k-mesh for the density of states): 18 to 22 s each on 16 vCPUs (AMD EPYC).", "Of these, the runs added for the analysis of the shells (methods run: r²SCAN) used 4.8 vCPU-minutes.", "Of these, the runs added for the analysis of the Fermi level (methods run: r²SCAN) used 5.9 vCPU-minutes.", "A calculation may also rest on runs that weren't added for it."]}}